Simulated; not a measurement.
{"formula": "V3IBr7", "space_group": "Cm", "property": "effective masses", "method": {"name": "r²SCAN+U+rVV10 without spin–orbit coupling or phonons, as the bare bands' conductivity masses, averaged over each edge's carriers at 300 K", "program": "The DFT code and BoltzTraP2 26.3.1"}, "notes": ["The layers lie in the ab plane.", "A carrier's mass is the harmonic mean over directions.", "The distance to the next band is the least at one k-point, among the states within 0.1 eV of the edge.", "A density-of-states mass is that of one band with both spins which would hold as many carriers.", "The moments are held in their order, which a real crystal may have lost at 300 K. Another order, even of nearly the same energy, can halve or double a heavy mass.", "Values are capped at 50 mₑ. A heavier mass is only rough, and the interpolation's noise can make it far too light.", "These masses can depend strongly on the U, and with the same U two codes differed by a quarter in one of our tests. Real carriers in such a crystal may hop as small polarons, which are left out.", "Coordinates of k are in the reciprocal axes of the conventional cell.", "The remaining notes are on the crystal's structure and ground state.", "In our tests on five chlorides and bromides, the gap in r²SCAN with a U was up to 1.5 eV too narrow.", "r²SCAN+U+rVV10 can choose the wrong magnetic order, or give one to a crystal that really has none.", "With a U, an order of the d orbitals can distort a crystal far more than it really does."], "caution": "Some of these results are doubtful; see the notes after them.", "values": {"electron_mass_mₑ": 6.4, "electron_masses_by_direction_mₑ": {"along a": 2.8, "along b": 9.9, "along c": "over 50"}, "electron_mass_within_layers_mₑ": 4.3, "electron_density_of_states_mass_mₑ": 8.9, "effective_density_of_conduction_states_at_300_K_per_cm3": 6.7e+20, "conduction_bottom_at": "near k = (0.49, 0.46, 0.33)", "distance_to_the_next_conduction_band_of_its_spin_eV": 0.04, "distance_to_the_conduction_bottom_of_the_other_spin_eV": 1.66, "hole_mass_mₑ": 9.3, "hole_masses_by_direction_mₑ": {"along a": 4.6, "along b": 9.8, "along c": "over 50"}, "hole_mass_within_layers_mₑ": 6.3, "hole_density_of_states_mass_mₑ": 11, "effective_density_of_valence_states_at_300_K_per_cm3": 8.8e+20, "valence_top_at": "near k = (0.03, 0.15, −0.13)", "distance_to_the_next_valence_band_of_its_spin_eV": 0.2, "distance_to_the_valence_top_of_the_other_spin_eV": 1.26}, "structure": {"cell": {"a": 13.127, "b": 7.546, "c": 6.239, "beta": 90.1}, "sites": [["V", "2a", 0, 0, 0], ["V", "4b", 0.2472, 0.2473, 0.9976], ["I", "2a", 0.8311, 0, 0.7225], ["Br", "2a", 0.1662, 0, 0.2445], ["Br", "2a", 0.3234, 0, 0.7713], ["Br", "2a", 0.6707, 0, 0.2186], ["Br", "4b", 0.089, 0.243, 0.7716], ["Br", "4b", 0.407, 0.2538, 0.2205]], "relaxed_in": "r²SCAN+U+rVV10 (U = 1 eV on V)", "starting_structure": "a guess, made by putting other elements into another crystal's structure, and relaxing or resizing it with learned potentials"}, "ground_state": {"method": "r²SCAN+U+rVV10", "program": "dft", "energy_above_hull_meV_per_atom": 21, "magnetic_order": "ferromagnetic"}, "notes_on_the_results": {"notes": ["Electrons, whose edge lies at a point near k = (0.49, 0.46, 0.33): 2.78 mₑ along a, 9.95 along b and 140 along c, with a harmonic mean of 6.42. Within the layers the mass runs from 2.78 mₑ along a to 9.95 along b, with a harmonic mean of 4.35. Their density-of-states mass, that of one band with both spins which would hold as many carriers as all their valleys do, is 8.95 mₑ. At the edge's own wavevector, the next band of its spin lies 0.23 eV higher. Among the states within 0.1 eV of the edge, that vertical distance falls to about 0.04 eV. The other spin's edge lies about 1.66 eV higher.", "The valence band comes within 0.02 eV of its top at a point near k = (0.06, 0.14, −0.12) too.", "Holes, whose edge lies at a point near k = (0.03, 0.15, −0.13): 4.61 mₑ along a, 9.76 along b and 240 along c, with a harmonic mean of 9.28. Within the layers the mass runs from 4.61 mₑ along a to 9.76 along b, with a harmonic mean of 6.27. Their band comes within 0.02 eV of that edge at a point near k = (0.06, 0.14, −0.12). Their density-of-states mass, that of one band with both spins which would hold as many carriers as all their valleys do, is 10.7 mₑ. At the edge's own wavevector, the next band of its spin lies 0.53 eV lower. Among the states within 0.1 eV of the edge, that vertical distance falls to about 0.20 eV. The other spin's edge lies about 1.26 eV lower.", "HSE06 puts the conduction bottom at zone-boundary point k = (1, 0, 0), so the electrons' masses may differ from these.", "HSE06 puts the valence top at zone-boundary point k = (0.5, 0.5, 0), so the holes' masses may differ from these.", "The gap of these bands, 0.28 eV, is well under HSE06's, 1.21, but HSE06 can overstate the gaps of such compounds, so either may be the nearer.", "The real crystal may be a metal, without these band edges.", "The remaining notes are on the crystal's structure and ground state.", "The crystal's relaxation began in space group P3m1 with 11 atoms in the primitive cell, and didn't keep that symmetry."], "on_the_method": {"known_error": "We have no test on magnets or on bands as narrow as its electrons' and holes', whose masses depend strongly on the functional and the U, and whose real carriers often hop as small polarons."}}, "run_times": {"this_property": ["r²SCAN+U+rVV10 single point with band energies, 6 runs (11 atoms, 150 k-points, spin-polarised): from 33 s (bands at 2 k-points) to 1.8 min (bands at 320 k-points) on 16 vCPUs (Intel Xeon), summing to 6.4 min.", "BoltzTraP2, band interpolation and Boltzmann transport (11 atoms, 5 bands, 646 irreducible k-points): 8 s on 4 vCPUs (Intel Xeon).", "Together these used 1.7 vCPU-hours."]}}